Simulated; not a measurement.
{"formula": "RbTiVBr6", "space_group": "C2/c", "property": "orbital make-up of the electronic states", "method": {"name": "r²SCAN+U+rVV10 (U = 1.4 eV on Ti and 1 eV on V), with Löwdin's projections of the states", "program": "our DFT code", "known_error": "In our tests on eleven compounds of Cr to Ni, VASP's U, which acts on other orbitals than our DFT code's, gave the d states 1 to 9 points more of the valence edge, in one made the lowest empty state another band's, and moved the d states' centre up by up to 0.4 eV and the anion's p down by up to 0.6 in the five where those were compared, while another choice of orbitals often changes a share by 10 to 60% of itself."}, "notes": ["Our DFT code projects the states on free atoms' orbitals, made orthogonal by Löwdin's method, and our own script averages over energy, so counts and shares are approximate.", "A shell's centre is the mean energy of the middle 80% of its filled states, over all its element's atoms, and its marks are the means around their 10% and 90% points. Its count includes its share of the bonds, so a formally empty shell has one too.", "Energies are from the valence-band top, and states are counted down to −17 eV. A shell may have gaps between its marks, so its centre is a mean and needn't be a level. Weight in a distant band can pull a mark far out, and the centre too.", "The U lowers the filled states of the shell that it acts on and raises the empty ones, so these figures depend on its size.", "The shares of the highest filled and the lowest empty state are means over any states that are degenerate with them. Those within 0.3 eV can differ, since a flatter band nearby can outweigh that state.", "The rest of the states lies in shells that aren't named, such as most elements' outer s, or in no orbital, as between the atoms. Most metals' empty p shells aren't projected on, so their neighbours' counts and shares take in part of that weight.", "These states are calculated without spin–orbit coupling, which would split Br 4p and Rb 4p.", "The remaining notes are on the crystal's structure and ground state.", "The crystal's structure is within 0.1 Å of space group P-31c.", "In our tests on five chlorides and bromides, the gap in r²SCAN with a U was up to 1.5 eV too narrow.", "r²SCAN+U+rVV10 can choose the wrong magnetic order, or give one to a crystal that really has none.", "With a U, an order of the d orbitals can distort a crystal far more than it really does."], "caution": "The crystal's structure or ground state is in some doubt; see the notes after the results.", "structure": {"cell": {"a": 6.762, "b": 11.699, "c": 15.13, "beta": 90.14}, "sites": [["Rb", "4a", 0, 0, 0], ["Ti", "4e", 0, 0.3331, 0.25], ["V", "4e", 0, 0.6685, 0.25], ["Br", "8f", 0.1352, 0.4985, 0.3481], ["Br", "8f", 0.1788, 0.1845, 0.3483], ["Br", "8f", 0.1868, 0.1823, 0.85]], "relaxed_in": "r²SCAN+U+rVV10 (U = 1.4 eV on Ti and 1 eV on V)", "starting_structure": "a calculated one from the Alexandria database"}, "values": {"filled_shells": {"Rb 4p": {"electrons_per_atom": 6.0, "centre_eV": -10.67, "lower_mark_eV": -10.7, "upper_mark_eV": -10.6}, "Ti 3d": {"electrons_per_atom": 2.4, "centre_eV": -2.54, "lower_mark_eV": null, "upper_mark_eV": -0.6}, "V 3d": {"electrons_per_atom": 3.7, "centre_eV": -0.79, "lower_mark_eV": -3.6, "upper_mark_eV": 0.0}, "Br 4p": {"electrons_per_atom": 5.5, "centre_eV": -2.98, "lower_mark_eV": -4.3, "upper_mark_eV": -1.9}}, "shares_within_0.3_eV_of_the_valence_band_top_percent": {"V 3d": 82, "Br 4p": 14, "Ti 3d": 3, "the rest": 1}, "shares_within_0.3_eV_of_the_conduction_band_bottom_percent": {"Ti 3d": 86, "Br 4p": 11, "V 3d": 1, "the rest": 2}, "shares_of_the_highest_filled_state_percent": {"V 3d": 76, "Br 4p": 18, "Ti 3d": 4, "the rest": 1}, "shares_of_the_lowest_empty_state_percent": {"Ti 3d": 84, "Br 4p": 11, "V 3d": 1, "the rest": 3}, "other_spins_edge_below_the_valence_band_top_eV": 1.66, "other_spins_edge_above_the_conduction_band_bottom_eV": 0.72, "top_and_bottom_have_opposite_spins": false}, "ground_state": {"method": "r²SCAN+U+rVV10", "program": "our DFT code", "energy_above_hull_meV_per_atom": 40, "magnetic_order": "ferromagnetic", "kind_of_order_is_decided_in_this_method": false}, "notes_on_the_results": {"notes": ["Part of Ti 3d lies far down, among the s bands, which pull its lower mark down to −6.0 eV, so that isn't given as a value.", "The highest energy at which Rb 4p holds most of the states is −10.61 eV, and the next band begins 5.65 eV above that.", "The remaining notes are on the crystal's structure and ground state.", "The crystal's relaxation began in space group P-31c with 18 atoms in the primitive cell, and didn't keep that symmetry.", "The magnetic order is undecided, since the lowest states are too close to rank with confidence.", "The gap depends on the order: in r²SCAN+U+rVV10 and on the same k-points, another state, with opposed spins and no net moment, has a gap that is 0.06 eV wider.", "The electrons with a U may settle in several states, and this is the lowest that a search found in this cell."]}, "run_times": {"this_property": ["Our DFT code, r²SCAN+U+rVV10 single point with density of states (18 atoms, 75 k-points, 400-point k-mesh for the density of states, spin-polarised): 3.2 min on 16 vCPUs (Intel Xeon)."]}}